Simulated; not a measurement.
{"formula": "Na2AgPaSe4", "space_group": "P2/m", "property": "spin–orbit splittings at the band edges", "method": {"name": "r²SCAN with spin–orbit coupling", "program": "dft", "known_error": "In our tests on 11 semiconductors with no atom heavier than tellurium, r²SCAN's split-off energies were typically 5% under the measured ones (in Carrier and Wei, arXiv:cond-mat/0403409), while its gaps are usually too narrow, and its spin splittings have had only one test against measurement (Sakano et al., arXiv:1205.3005)."}, "notes": ["The bands, and so the gap, were made self-consistent with spin–orbit coupling, with no atom moved.", "The crystal has an inversion, which with time reversal keeps every level twofold, so no band's spins are split.", "Coordinates of k are in the reciprocal axes of the conventional cell.", "The remaining notes are on the crystal's structure and ground state.", "Few compounds of Pa have been made, so a missing competing phase is likelier than usual.", "r²SCAN+rVV10 puts Cu's and Ag's filled d levels too high, so such a compound's gap is typically 0.6 to 1.1 eV too narrow, and can close.", "With spin–orbit coupling a gap in r²SCAN+rVV10 is usually too narrow, so it needn't be nearer the real one than the gap without."], "structure": {"cell": {"a": 6.777, "b": 4.189, "c": 7.265, "beta": 108.7}, "sites": [["Na", "1a", 0, 0, 0], ["Na", "1e", 0.5, 0.5, 0], ["Ag", "1f", 0, 0.5, 0.5], ["Pa", "1g", 0.5, 0, 0.5], ["Se", "2m", 0.2571, 0, 0.7314], ["Se", "2n", 0.2635, 0.5, 0.2682]], "relaxed_in": "r²SCAN+rVV10", "starting_structure": "a calculated one from the Alexandria database"}, "values": {"r²SCAN_gap_without_the_coupling_eV": 0.57, "r²SCAN_gap_with_the_coupling_eV": 0.38, "valence_top_at": "zone-boundary point k = (0.5, 0.5, −0.5)", "conduction_bottom_at": "zone-boundary point k = (0.5, 0.5, −0.5)", "valence_spin_splitting_meV": 0, "valence_spin_splitting_coefficient_α_eV_Å": 0, "conduction_spin_splitting_meV": 0, "conduction_spin_splitting_coefficient_α_eV_Å": 0}, "ground_state": {"method": "r²SCAN+rVV10", "program": "dft", "energy_above_hull_meV_per_atom": 37, "magnetic_order": "none"}, "notes_on_the_results": {"notes": ["Without the coupling, the conduction edge at the zone-boundary point k = (0.5, 0.5, −0.5) has three levels within 365 meV. With it, the second pair of levels there lies 489 meV higher than the first, and the third 693 meV higher. The closest fit to one threefold level has a split-off energy of 534 meV. That doesn't count as a value, since they may be unrelated f levels of Pa.", "Without the coupling, the valence edge isn't a threefold level that lies clear of the other bands, so it gets no split-off energy."]}, "run_times": {"this_property": ["r²SCAN single point, 2 runs (8 atoms): 16 s (48 k-points) and 30 s (200 k-points) on 4 vCPUs (Intel Xeon).", "r²SCAN single point with band energies (8 atoms, 120 k-points, bands at 209 k-points): 18 s on 16 vCPUs (Intel Xeon).", "r²SCAN single point with band energies, 2 runs (8 atoms, 120 k-points): 16 s (bands at 11 k-points) and 23 s (bands at 24 k-points) on 4 vCPUs (Intel Xeon).", "r²SCAN+SOC single point with band energies (8 atoms, 80 k-points, with a search for the band edges over many further k-points): 20 s on 16 vCPUs (Intel Xeon).", "Together these used 16 vCPU-minutes."]}}